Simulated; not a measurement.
{"formula": "HoCu2In", "space_group": "Fm-3m", "property": "relaxed structure and formation energy", "method": {"name": "r²SCAN", "program": "our DFT code", "known_error": "On compounds of trivalent lanthanides with 4f in the core in our tests, it missed measured volumes by 1.5% and five formation enthalpies by 0.1 eV per atom on average. Its competing phases and elements may have used one too. Put on one zero, their energies agreed within 0.13 meV per atom in nine of ten, but about one magnetic run in fifty ended in another state."}, "notes": ["A learned potential took the relaxation's first steps, and DFT finished it. No distortion of lower symmetry was looked for, except any that an order of spins or orbitals brings, so the crystal may be unstable against one.", "The hull is built from a list of measured and predicted phases of these elements, in the same method. Most of those were relaxed by a learned potential and then loosely by DFT, which in a few left the potential's cell as it was.", "The states at the Fermi level are averaged over about 0.1 eV.", "The formation energy is relative to hcp Ho (taken without spin, though weak 5d moments would lower it by about 20 meV per atom), fcc Cu and tetragonal In.", "Our list of phases has no other structure of this formula, so none was compared.", "Ho is calculated as trivalent, with its 4f electrons held in the core, so their moment and levels are left out. Its PAW file is pslibrary's, regenerated with an added f projector that was set by agreement with VASP.", "Holding 4f in the core leaves false steps in formation energy from one lanthanide to the next. The energy above the hull mostly cancels these steps. A frozen 4f shell overstates the lanthanides' contraction. In our r²SCAN tests against measured cells, insulators' volumes were typically 2% too large with Pr or Nd and 1 to 2% too small with Dy to Tm, against 0.5% too large with Y, La or Lu."], "structure": {"cell": {"a": 6.551}, "sites": [["Ho", "4a", 0, 0, 0], ["Cu", "8c", 0.25, 0.25, 0.25], ["In", "4b", 0.5, 0.5, 0.5]], "relaxed_in": "r²SCAN", "before_relaxation": {"source": "a measured one from the Crystallography Open Database", "space_group": "Fm-3m", "cell": {"a": 6.576}, "sites": [["Ho", "4a", 0, 0, 0], ["Cu", "8c", 0.25, 0.25, 0.25], ["In", "4b", 0.5, 0.5, 0.5]]}}, "values": {"formation_energy_eV_per_atom": -0.387, "energy_above_hull_meV_per_atom": 31, "band_gap_eV": 0.0, "states_at_fermi_level_per_eV_per_atom": 0.32, "unenhanced_sommerfeld_coefficient_mJ_per_K2_per_mol_of_atoms": 0.76, "density_g_per_cm3": 9.61, "volume_Å3_per_atom": 17.57, "magnetic_order_without_4f_moments": "none", "dimensions_of_bonding": 3, "is_polar": false, "nearest_neighbours_Å": {"Cu–In": 2.84, "Ho–Cu": 2.84}, "neighbours": {"Ho": "8 Cu at 2.84 Å and 6 In at 3.28 Å", "Cu": "4 In at 2.84 Å, 4 Ho at 2.84 Å and 6 Cu at 3.28 Å", "In": "8 Cu at 2.84 Å and 6 Ho at 3.28 Å"}, "lowest_mixture_of_other_formulas": [{"formula": "HoCu4In", "space_group": "F-43m", "share_of_atoms": 0.5, "formation_energy_eV_per_atom": -0.328, "structure_is_by_analogy": true}, {"formula": "HoCuIn", "space_group": "P-62m", "share_of_atoms": 0.5, "formation_energy_eV_per_atom": -0.507, "structure_is_from": "the Materials Project"}], "energy_above_that_mixture_meV_per_atom": 31}, "measured": ["Measured at an unlisted temperature: a = 6.576 Å (Dwight and Kimball, Journal of the Less-Common Metals 127, 179, 1987; COD 1524284). The relaxed volume is 1.1% smaller.", "Measured: volume 17.77 Å³/atom (diffraction)."], "notes_on_the_results": {"notes": ["The relaxed crystal is itself among the listed phases, one from the Materials Project, and the Materials Project or the COD lists a sample in its space group.", "No lower state came from starting with parallel spins."]}, "run_times": {"relaxation_and_ground_state": ["Our DFT code, r²SCAN single point, 4 runs (4 atoms): from 3 s (432 k-points, light settings) to 6 s (432 k-points, spin-polarised, light settings) on 4 vCPUs, summing to 17 s.", "Our DFT code, r²SCAN relaxation, 2 runs (4 atoms): 6 s (14×14×14 k-mesh, 4 steps) and 7 s (8×8×8 k-mesh, 5 steps) on 4 vCPUs.", "Our DFT code, r²SCAN single point with band energies (4 atoms, 9×9×9 k-mesh, bands at 108 k-points): 7 s on 4 vCPUs (Intel Xeon 6975P-C).", "Together these used 2.5 vCPU-minutes."]}}